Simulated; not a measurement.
{"formula": "KTl2OsCl8", "space_group": "P2/m", "property": "band gap", "method": {"name": "HSE06, without phonons or spin–orbit coupling", "program": "dft", "known_error": "In our one test on a magnet of a 4d or 5d metal HSE06's gap was about 2 eV wider than the measured one, and in 44 magnetic insulators of 3d metals it missed by 0.7 eV on average."}, "notes": ["Whether the gap is direct is judged in the zone of the magnetic cell, which is twice as large as the crystal's primitive cell and folds its bands.", "Spin–orbit coupling, which is left out, may narrow or close this gap.", "In our tests on 202 insulators with thallium, it took 0.15 eV off the gap in the median, and up to 1.0.", "HSE06 with spin–orbit coupling isn't set up here for magnets.", "The remaining notes are on the crystal's structure and ground state.", "The ground state's two gaps alone don't show whether spin–orbit coupling has inverted the bands.", "The magnetic orders were compared without spin–orbit coupling, which is strong on Os, and can change which is lowest.", "r²SCAN+rVV10 can choose the wrong magnetic order, or give one to a crystal that really has none."], "caution": "The crystal's structure or ground state is in some doubt; see the notes after the results.", "structure": {"cell": {"a": 5.707, "b": 8.965, "c": 7.44, "beta": 114.78}, "sites": [["K", "1a", 0, 0, 0], ["Tl", "2k", 0, 0.2413, 0.5], ["Os", "1b", 0, 0.5, 0], ["Cl", "2m", 0.3165, 0, 0.7323], ["Cl", "2n", 0.2295, 0.5, 0.8106], ["Cl", "4o", 0.2647, 0.3157, 0.2051]], "relaxed_in": "r²SCAN+rVV10", "starting_structure": "a calculated one from the Alexandria database"}, "values": {"band_gap_eV": 0.7, "gap_type": "indirect", "least_direct_gap_eV": 0.8, "band_gap_with_spin_orbit_eV": null}, "ground_state": {"method": "r²SCAN+rVV10", "program": "dft", "energy_above_hull_meV_per_atom": 91, "band_gap_eV": 0.27, "band_gap_with_spin_orbit_eV": 0.17, "magnetic_order": "antiferromagnetic"}, "notes_on_the_results": {"notes": ["The remaining notes are on the crystal's structure and ground state.", "The crystal's strongest bonds, judged by their lengths, formed layers before its relaxation, and now form a three-dimensional network."]}, "run_times": {"this_property": ["HSE06 single point with band energies, 3 runs (24 atoms, 12 k-points, spin-polarised): from 75 s to 94 s (both of those: bands at 6 k-points) on 32 vCPUs (Intel Xeon), summing to 4.1 min.", "PBEsol+U single point, 6 runs (24 atoms, 6 k-points, spin-polarised): 18 to 28 s each on 4 vCPUs (Intel Xeon), summing to 2.3 min.", "PBEsol+U search for the lowest filling of the orbitals (24 atoms, 6 k-points, spin-polarised, light settings): 60 s on 4 vCPUs (Intel Xeon).", "Together these used 2.4 vCPU-hours."]}}